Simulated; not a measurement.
{"formula": "NiAuSn2", "space_group": "Pmmn", "property": "electric field gradients and quadrupole couplings", "method": {"name": "r²SCAN", "program": "our DFT code", "known_error": "These runs use's own PAW data, which differ from the ground state's."}, "notes": ["The gradients are for atoms at rest. Vzz is the tensor's principal value of largest size. A coupling is the size of eQVzz/h, for the isotope's tabulated quadrupole moment Q (Stone, IAEA, INDC(NDS)-0833, 2021). A site's number counts its element's sites in the structure's order.", "Spin–orbit coupling is left out, which can move the gradients at and beside Au and Sn. In our tests it moved some heavy elements' by next to nothing, and Bi's in Bi₂Se₃ by over half."], "caution": "Some of these results are doubtful; see the notes after them.", "values": {"sites": {"Ni": {"Vzz_1e21_V_per_m2": 1.51, "asymmetry": 0.8, "isotope": "61Ni", "quadrupole_coupling_size_MHz": 5.93, "highest_NQR_line_MHz": 3.27}, "Au": {"Vzz_1e21_V_per_m2": 25.1, "asymmetry": 0.08, "Vzz_axis": "along a", "isotope": "197Au", "quadrupole_coupling_size_MHz": 332, "highest_NQR_line_MHz": 166}, "Sn1": {"Vzz_1e21_V_per_m2": 5.71, "asymmetry": 0.71}, "Sn2": {"Vzz_1e21_V_per_m2": 15.3, "asymmetry": 0.65}}}, "structure": {"origin_choice": 2, "cell": {"a": 3.981, "b": 4.488, "c": 8.971}, "sites": [["Ni", "2a", 0.25, 0.25, 0.1667], ["Au", "2b", 0.25, 0.75, 0.3355], ["Sn", "2b", 0.25, 0.75, 0.0227], ["Sn", "2b", 0.25, 0.75, 0.6403]], "relaxed_in": "r²SCAN", "starting_structure": "a calculated one from the Alexandria database"}, "ground_state": {"method": "r²SCAN", "program": "our DFT code", "energy_above_hull_meV_per_atom": 76, "magnetic_order": "none"}, "notes_on_the_results": {"notes": ["By Löwdin's projections in our DFT code, Au's d orbitals hold 9.64 electrons, and dxy + dx²−y² − (dxz + dyz)/2 − dz² is −0.05, with z along the axis of Vzz. These counts move charge from anions to cations, so they compare only between sites with like neighbours, and to about 0.03 electron. A positive imbalance makes Vzz more positive, but uneven p orbitals, which aren't counted, often outweigh it.", "The gradient at Au is less sure than the known error says. Those of linear gold(I) were 11 to 38% too small, and those of square-planar gold(III) up to 1.9 mm/s off, most of all where the measured one is near zero.", "The gradient at Ni is less sure than the known error says. In our repeats of gradients over 0.3 × 10²¹ V/m² that passed our other checks, our DFT code's and VASP's sizes differed by over a quarter at 17 of 48 sites of Ni, against 4% of the sites of most other elements.", "At Ni, Sn1 and Sn2, a coarser mesh of k-points may change the gradient by up to a quarter, or by 0.04 × 10²¹ V/m² where it is small.", "The remaining notes are on the crystal's structure and ground state.", "The crystal lies 76 meV per atom above another structure of this formula, one from the Materials Project in space group P-3m1."]}, "run_times": {"this_property": ["Our DFT code, r²SCAN single point with electric field gradients (8 atoms, 2,520 k-points): 2.7 min on 4 vCPUs (Intel Xeon).", "Our DFT code, r²SCAN single point with electric field gradients on a coarser k-mesh as a check (8 atoms, 1,100 k-points): 89 s on 4 vCPUs (Intel Xeon).", "Our DFT code, r²SCAN single point (8 atoms, 540 k-points): 64 s on 4 vCPUs (Intel Xeon).", "Together these used 21 vCPU-minutes."]}}